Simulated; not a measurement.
{"formula": "Gd3NbO7", "space_group": "P-1", "property": "relaxed structure and formation energy", "method": {"name": "r²SCAN", "program": "dft", "known_error": "On oxides and halides in our tests, it missed measured formation enthalpies by 0.07 eV per atom and volumes by 1% on average. Its competing phases and elements may have used any of our builds. Put on one zero, their energies agreed within 0.13 meV per atom in nine of ten, but about one magnetic run in fifty ended in another state."}, "notes": ["A learned potential took the relaxation's first steps, and DFT finished it. No distortion of lower symmetry was looked for, except any that an order of spins or orbitals brings, so the crystal may be unstable against one.", "The hull is built from a list of measured and predicted phases of these elements, in the same method. Most of those were relaxed by a learned potential and then loosely by DFT, which in a few left the potential's cell as it was.", "In our tests the cohesive energies of 22 transition metals missed by 0.4 eV per atom on average, and a compound carries its elements' errors in proportion.", "A label such as Gd1 counts that element's sites, in the structure's order.", "The formation energy is relative to ferromagnetic hcp Gd, bcc Nb and O₂ molecules.", "The relaxed crystal is itself among the listed phases, one from the Materials Project.", "In a wide-gap oxide of Ti, V, Nb, Ta, Mo or W, the gap in r²SCAN is typically 0 to 15% below the measured edge of absorption, by our tests.", "r²SCAN can choose the wrong magnetic order, or give one to a crystal that really has none."], "caution": "Some of these results are doubtful; see the notes after them.", "values": {"formation_energy_eV_per_atom": -3.558, "energy_above_hull_meV_per_atom": 0, "cohesive_energy_eV_per_atom": 7.05, "band_gap_eV": 3.16, "gap_is_direct": false, "least_direct_gap_eV": 3.17, "density_g_per_cm3": 7.43, "volume_Å3_per_atom": 13.74, "magnetic_order": "ferrimagnetic", "kind_of_order_is_decided_in_this_method": false, "net_moment_μB_per_formula_unit": 0.0, "dimensions_of_bonding": 3, "is_polar": false, "nearest_neighbours_Å": {"Nb–O": 1.97, "Gd–O": 2.22}, "neighbours": {"Gd1": "7 O at 2.32 to 2.47 Å", "Gd2": "7 O at 2.24 to 2.71 Å [1 more O at 3.21 Å]", "Gd3": "7 O at 2.22 to 2.43 Å", "Nb1 and Nb2": "6 O at 1.97 to 2.04 Å [NbO₆ octahedron, angles 84 to 96°]", "O1, O2, O4 and O5": "1 Nb at 1.97 to 2.04 Å and 3 Gd at 2.33 to 2.71 Å", "O3": "2 Nb at 1.97 and 1.99 Å (148° apart) and 1 Gd at 2.42 Å", "O6": "4 Gd at 2.22 to 2.36 Å", "O7": "4 Gd at 2.22 to 2.32 Å"}, "shortest_distances_of_other_pairs_Å": {"Gd–Nb": 3.47, "Gd–Gd": 3.58, "Nb–Nb": 3.81}, "lowest_mixture_of_other_formulas": [{"formula": "GdNbO4", "space_group": "C2/c", "share_of_atoms": 0.545, "formation_energy_eV_per_atom": -3.412, "structure_is_from": "the Materials Project"}, {"formula": "Gd2O3", "space_group": "Ia-3", "share_of_atoms": 0.455, "formation_energy_eV_per_atom": -3.722, "structure_is_from": "the Materials Project"}], "energy_above_that_mixture_meV_per_atom": -5}, "structure": {"cell": {"a": 6.41, "b": 6.522, "c": 7.625, "alpha": 73.17, "beta": 89.82, "gamma": 82.61}, "sites": [["Gd", "2i", 0.2613, 0.4645, 0.383], ["Gd", "2i", 0.2609, 0.4597, 0.8898], ["Gd", "2i", 0.4537, 0.9931, 0.7502], ["Nb", "1a", 0, 0, 0], ["Nb", "1b", 0, 0, 0.5], ["O", "2i", 0.0767, 0.6727, 0.1015], ["O", "2i", 0.0788, 0.6796, 0.5567], ["O", "2i", 0.0811, 0.9644, 0.7598], ["O", "2i", 0.2879, 0.0689, 0.0158], ["O", "2i", 0.2889, 0.0699, 0.4504], ["O", "2i", 0.4421, 0.3496, 0.6645], ["O", "2i", 0.4575, 0.3623, 0.1587]], "relaxed_in": "r²SCAN", "before_relaxation": {"source": "a calculated one from the Alexandria database", "space_group": "P-1", "cell": {"a": 6.461, "b": 6.576, "c": 7.705, "alpha": 73.21, "beta": 89.74, "gamma": 82.73}, "sites": [["Gd", "2i", 0.2613, 0.4642, 0.3837], ["Gd", "2i", 0.263, 0.4562, 0.8917], ["Gd", "2i", 0.4535, 0.9929, 0.7496], ["Nb", "1a", 0, 0, 0], ["Nb", "1b", 0, 0, 0.5], ["O", "2i", 0.0754, 0.6707, 0.1041], ["O", "2i", 0.0784, 0.6792, 0.553], ["O", "2i", 0.0836, 0.9611, 0.7606], ["O", "2i", 0.2902, 0.0696, 0.0164], ["O", "2i", 0.2909, 0.0718, 0.4496], ["O", "2i", 0.4418, 0.3491, 0.6648], ["O", "2i", 0.4583, 0.3622, 0.1587]]}}, "notes_on_the_results": {"notes": ["Through their 7 O, Gd1 and Gd2 each share edges with 8 Gd and 1 Nb, and corners with 1 Gd and 2 Nb. Through its 7 O, Gd3 shares edges with 6 Gd and 2 Nb, and corners with 2 Gd and 2 Nb. Through its 6 O, each Nb shares edges with 4 Gd, and corners with 6 Gd and 2 Nb (Nb–O–Nb 148°).", "Another structure of this formula, one from the Materials Project in space group C222_1, lies 2 meV per atom below the crystal, which counts as a tie, and has nearly the same volume.", "The magnetic order is undecided, since the lowest states are too close to rank with confidence. Its opposed Gd moments are equal, as in an antiferromagnet, and it counts as ferrimagnetic only because no symmetry relates their sites.", "The gap depends on the order: in r²SCAN and on the same k-points, another state, with a net moment of 7.0 μB per formula unit, has a gap that is 0.06 eV narrower.", "The band gap runs from the top of the valence bands at Γ in the spin of the negative moments to the bottom of the conduction bands at the zone-boundary point k = (0.5, 0, 0) in the other. The least direct gap within one spin lies at Γ. Here k is in the reciprocal axes of the conventional cell."]}, "run_times": {"relaxation_and_ground_state": ["The learned potential PET-OMat, first guess at the structure, which DFT may not use (22 atoms): 14 s on 4 vCPUs (AMD EPYC).", "r²SCAN single point, 52 runs (spin-polarised): from 8 s (22 atoms, 48 k-points, light settings) to 59 s (22 atoms, 144 k-points) on 16 vCPUs (AMD EPYC), summing to 17 min.", "r²SCAN relaxation (22 atoms, 36 k-points, spin-polarised, 6 steps): 21 s on 16 vCPUs (AMD EPYC).", "r²SCAN single point with band energies, 2 runs (22 atoms, 144 k-points, spin-polarised): 67 s (bands at 30 k-points) and 1.9 min (bands at 146 k-points) on 16 vCPUs (AMD EPYC).", "Together these used 5.3 vCPU-hours."]}}